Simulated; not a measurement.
{"formula": "Li3Pa2PuSe6", "space_group": "C2/m", "property": "band gap", "method": {"name": "HSE06, without phonons or spin–orbit coupling", "program": "dft", "known_error": "In our tests HSE06 left no gap in two magnets that are measured to have one of about 1 eV or more."}, "notes": ["The calculation keeps the crystal's symmetry, so it could miss a gap that needs orbitals or charges to order, or atoms to pair.", "The remaining notes are on the crystal's structure and ground state.", "Few compounds of Pa have been made, so a missing competing phase is likelier than usual.", "A partly filled 5f shell has several states in r²SCAN, and a calculation can end in one that is up to 0.1 eV per atom above the lowest, with another gap and another ranking of the magnetic orders.", "The ground state's moments on protactinium and plutonium are the spins alone, without the orbital moments that spin–orbit coupling brings. The real moments on protactinium and plutonium, and their order, may be quite different, or they may vanish.", "r²SCAN puts the filled 5f levels of protactinium and plutonium too high and the empty ones too low, so the real gap may be much wider than r²SCAN's.", "The ground state's band edges weren't searched for again with spin–orbit coupling, so its gap with that may be too wide. The ground state's two gaps alone don't show whether spin–orbit coupling has inverted the bands.", "r²SCAN can choose the wrong magnetic order, or give one to a crystal that really has none."], "caution": "Some of these results are doubtful; see the notes after them.", "values": {"band_gap_eV": 0.0}, "structure": {"cell": {"a": 7.033, "b": 12.168, "c": 7.056, "beta": 109.41}, "sites": [["Li", "2a", 0, 0, 0], ["Li", "4g", 0, 0.3335, 0], ["Pa", "4h", 0, 0.1657, 0.5], ["Pu", "2d", 0, 0.5, 0.5], ["Se", "4i", 0.2487, 0, 0.7634], ["Se", "8j", 0.2436, 0.1703, 0.2402]], "relaxed_in": "r²SCAN", "starting_structure": "a calculated one from the Alexandria database"}, "ground_state": {"method": "r²SCAN", "program": "dft", "energy_above_hull_meV_per_atom": 26, "band_gap_eV": 0.12, "band_gap_with_spin_orbit_eV": 0.09, "magnetic_order": "antiferromagnetic"}, "notes_on_the_results": {"notes": ["HSE06 closes the semilocal gap, though in our runs on magnetic salts it nearly always widened so narrow a gap, so its electrons may have settled in another state.", "The valence and conduction bands overlap, by at least 0.53 eV.", "HSE06's state is the lower of two that were found with the d or f orbitals filled differently, by 4 meV per atom."]}, "run_times": {"this_property": ["HSE06 single point with band energies, 2 runs (24 atoms, 12 k-points, bands at 6 k-points, spin-polarised): 22 to 94 min each on 16 vCPUs.", "PBEsol+U single point, 3 runs (24 atoms, 4 k-points, spin-polarised): 17 to 55 s each on 4 vCPUs, summing to 1.9 min.", "PBEsol+U search for the lowest filling of the orbitals (24 atoms, 4 k-points, spin-polarised, light settings): 1.9 min on 4 vCPUs (AMD EPYC).", "HSE06 single point with band energies, with its SCF unconverged, 4 runs (24 atoms, 12 k-points, bands at 6 k-points, spin-polarised): 8.5 to 15 min each on 16 vCPUs (Intel Xeon), summing to 46 min.", "Together these used 43 vCPU-hours."]}}